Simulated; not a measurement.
{"formula": "Au2RuBr6", "space_group": "C2/c", "property": "Bader charges", "method": {"name": "r²SCAN+rVV10, with Bader's analysis of the density", "program": "our DFT code", "known_error": "In our tests on over 100 crystals, our DFT code's and VASP's mean charges of an element differed by 0.01 e in the median, and by about 0.3 e at most, in perchlorates, where our DFT code's match a calculation with all the electrons."}, "notes": ["Sites are numbered by element in the order of the structure's list, and are given only where an element's atoms differ by 0.05 e or more.", "A Bader charge is not an oxidation state: in a salt it's usually smaller, and in an alloy it also counts how the atoms share the space.", "Our own script averages the atoms' charges, and gives any maximum of the density on a bond between two like atoms of a non-metal or metalloid to those atoms.", "Electrons between the atoms, as in an electride, count as an atom's unless the density has a maximum there.", "The values leave out spin–orbit coupling.", "The remaining notes are on the crystal's structure and ground state.", "Without a U, r²SCAN+rVV10 can turn an insulating oxide or halide with moments into a metal.", "The magnetic orders were compared without spin–orbit coupling, which is strong on Ru, and can change which is lowest.", "r²SCAN+rVV10 can give a metal moments that are too large, or that the real one lacks, and can choose the wrong order."], "caution": "The crystal's structure or ground state is in some doubt; see the notes after the results.", "structure": {"cell": {"a": 12.577, "b": 13.032, "c": 6.161, "beta": 91.12}, "sites": [["Au", "8f", 0.1175, 0.0021, 0.3124], ["Ru", "4e", 0, 0.4225, 0.25], ["Br", "8f", 0.1099, 0.4323, 0.591], ["Br", "8f", 0.121, 0.2998, 0.0988], ["Br", "8f", 0.1235, 0.1453, 0.5681]], "relaxed_in": "r²SCAN+rVV10", "starting_structure": "a calculated one from the Alexandria database"}, "values": {"mean_charges_e": {"Au": 0.23, "Ru": 1.02, "Br": -0.25}, "charges_of_unlike_sites_e": {"Br1": -0.27, "Br2": -0.29, "Br3": -0.18}, "mean_basin_volumes_Å3": {"Au": 26.9, "Ru": 14.1, "Br": 30.8}}, "ground_state": {"method": "r²SCAN+rVV10", "program": "our DFT code", "energy_above_hull_meV_per_atom": 53, "magnetic_order": "antiferromagnetic", "kind_of_order_is_decided_in_this_method": false}, "notes_on_the_results": {"notes": ["The remaining notes are on the crystal's structure and ground state.", "The magnetic order is undecided, since the lowest states are too close to rank with confidence.", "In its magnetic order, a distortion shifts atoms by up to 0.02 Å, which is averaged out in the structure that is given."]}, "run_times": {"this_property": ["Our DFT code, r²SCAN+rVV10 single point with Bader charges (36 atoms, 96 k-points, spin-polarised): 5.4 min on 16 vCPUs (Intel Xeon)."]}}